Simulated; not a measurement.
{"material": "amorphous Ti₆₀Bi₄₀ oxide", "nominal_atomic_percent": {"Bi": 14.29, "O": 64.29, "Ti": 21.43}, "how_its_cells_were_made": "The learned potential PET-MAD-S 1.6 cooled 6 melts of about 98 atoms (starting temperature 3300 to 4000 K) at 73 to 87 K/ps, with its pressure corrected to DFT's, to 45% of their starting temperature, and then to 300 K in a few ps. VASP, in r²SCAN+rVV10 without spin, then relaxed each glass's atoms and volume at 0 K. Springs kept the hot anions from pairing. So fast a quench leaves more disorder than a real glass has, and the composition may really crystallise or unmix.", "cell": "Number 2 of 6. One cell's values scatter about the glass's.", "atoms_in_the_cell": {"Bi": 14, "O": 63, "Ti": 21}, "structure": {"method": "A learned potential's quench, last relaxed in r²SCAN+rVV10 by our DFT code.", "cubic_cell_side_angstrom": 10.985, "positions_angstrom": {"Bi": [[0.04, 7.47, 7.47], [8.8, 0.56, 10.03], [2.11, 2.24, 4.02], [10.66, 10.54, 2.14], [7.66, 8.18, 0.25], [4.16, 6.16, 0.71], [4.65, 9.03, 2.49], [0.75, 10.01, 9.75], [7.61, 9.05, 7.88], [3.14, 1.15, 0.58], [8.96, 2.72, 3.89], [9.39, 6.85, 4.31], [7.83, 4.05, 8.75], [1.87, 6.41, 3.78]], "O": [[9.85, 5.73, 7.5], [0.8, 6.41, 10.08], [8.54, 3.88, 10.87], [7.31, 9.62, 5.36], [5.13, 8.22, 0.43], [4.91, 10.95, 0.04], [9.3, 9.49, 9.26], [1.59, 2.77, 1.87], [8.18, 4.63, 2.72], [4.32, 5.15, 7.73], [3.75, 10.91, 5.59], [4.78, 2.16, 8.02], [9.28, 8.41, 6.42], [6.3, 2.77, 4.33], [6.76, 9.17, 2.27], [7.08, 6.26, 1.19], [5.33, 4.19, 2.18], [2.18, 9.66, 7.16], [10.78, 0.78, 8.34], [0.15, 10.32, 5.55], [1.78, 1.32, 6.67], [4.61, 10.45, 8.49], [0.29, 0.58, 0.17], [10.92, 6.77, 2.75], [10.93, 1.94, 4.62], [4.82, 6.84, 2.83], [4.97, 8.75, 4.67], [8.72, 10.47, 1.03], [8.68, 0.28, 3.64], [3.64, 6.12, 5.41], [7.12, 2.07, 9.27], [5.84, 7.3, 6.84], [1.54, 4.35, 5.3], [4.22, 7.55, 9.18], [9.79, 4.54, 4.9], [5.79, 0.24, 3.53], [9.66, 8.96, 3.68], [1.89, 0.11, 3.58], [3.96, 1.78, 2.48], [2.33, 0.82, 9.14], [6.65, 6.06, 4.5], [2.24, 6.78, 1.41], [7.1, 7.3, 9.17], [10.74, 4.73, 1.18], [3.97, 3.27, 5.67], [2.73, 9.52, 10.7], [9.88, 2.19, 1.95], [6.81, 3.77, 6.83], [6.95, 1.6, 1.68], [9.03, 0.58, 6.24], [9.44, 6.83, 0.4], [0.27, 6.74, 5.44], [3.08, 4.72, 10.22], [0.24, 8.83, 0.78], [2.17, 8.48, 4.22], [10.8, 3.0, 7.16], [6.93, 10.56, 9.57], [4.54, 2.41, 10.47], [0.61, 3.28, 9.91], [6.2, 0.85, 6.33], [5.9, 4.79, 9.48], [1.48, 5.6, 7.57], [2.52, 3.46, 8.13]], "Ti": [[5.69, 10.54, 5.19], [0.36, 7.01, 0.89], [7.43, 10.93, 2.39], [5.64, 2.37, 2.7], [10.87, 4.64, 6.32], [1.49, 4.92, 9.34], [3.01, 4.62, 6.43], [5.23, 7.0, 5.14], [10.74, 1.08, 6.29], [5.45, 6.51, 8.46], [1.14, 2.08, 8.44], [9.12, 9.94, 5.16], [5.59, 1.01, 9.41], [1.99, 10.01, 5.06], [4.28, 3.69, 9.06], [0.12, 2.97, 0.89], [5.69, 2.63, 6.15], [6.47, 5.48, 2.75], [8.88, 5.12, 1.03], [4.32, 9.31, 10.06], [3.15, 0.1, 7.4]]}}, "density": {"method": "The volume that VASP's r²SCAN+rVV10 gave after the learned potential's quench.", "known_error": "It was 4% from the measured density (root mean square) in 45 oxide glasses and dense films.", "g_per_cm3": 6.19}, "thermal_conductivity": {"method": "Calculated by the harmonic theory of Allen and Feldman, in r²SCAN+rVV10 without spin, by our plane-wave PAW DFT code. That relaxed the cell's atoms again at its volume, to 0.003 eV/Å, and found its force constants by perturbation theory, at 500 eV and Γ. They were interpolated to 4×4×4 wavevectors, with the long-ranged forces of the Born charges. A mode's diffusivity sums its couplings to the others by the heat flux, and we gave that sum's delta function a Gaussian's standard deviation of 1.1 meV, which is four spacings of the lower half of the modes. The modes have Bose–Einstein statistics, and the structure is frozen at every temperature. Anharmonicity, the long free paths of sound waves, any electrons' heat and a film's interfaces are left out.", "known_error": "It usually reads low, and it failed its check on films. For about 55 bulk oxide glasses at room temperature, it gave a median 0.8 of the measured value, and 0.65 to 1.1 for eight in ten. About a quarter of those were measured as diffusivities, which we multiplied by our own heat capacities. For 19 oxide and nitride films the median was 0.8 too, but that range was 0.5 to 1.6, and it predicted the changes between one laboratory's films no better than assuming none. In–Zn and In–Ga–Zn oxides read 0.45 to 0.75, and no oxide of Hf or Zr could be checked. Other temperatures are nearly unchecked, and the cold values can be much lower still, as Si₃N₄'s was at 100 K.", "at_300_k_w_per_m_k": 0.756, "along_x_y_and_z_at_300_k_w_per_m_k": [0.752, 0.802, 0.714], "by_temperature_w_per_m_k": {"100 K": 0.345, "150 K": 0.498, "200 K": 0.614, "250 K": 0.696, "300 K": 0.756, "400 K": 0.83, "500 K": 0.871, "600 K": 0.896}}, "dielectric_response": {"method": "Perturbation theory in r²SCAN+rVV10 by our DFT code, on a shifted 2×2×2 mesh, with the ions' part from the harmonic modes at Γ. One soft mode can dominate that part in a cell.", "known_error": "These weren't themselves checked against measurements. In 356 oxide cells both constants were a median 2% above those of a method in VASP, whose static constant erred by about 25% against measured oxides. That one was 1.6 to 1.8 times too high for five of nine films with much La or Zr, and only 0.4 to 0.6 of the four highest measured constants, those of Nb₂O₅, SrTa₂O₆, LaLuO₃ and a bismuth borate.", "electronic_dielectric_constant": 5.43, "static_dielectric_constant": 32.7, "mean_born_charges_e": {"Bi": 4.58, "O": -2.68, "Ti": 4.99}}, "run_times": ["r²SCAN+rVV10 relaxation, perturbation theory with a field and Allen–Feldman sums in our DFT code (98 atoms): 598 s on 16 vCPUs (AMD EPYC)."]}